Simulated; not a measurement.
{"formula": "Co2ZnGa2", "space_group": "P4/mbm", "property": "Bader charges", "method": {"name": "r²SCAN, with Bader's analysis of the density", "program": "our DFT code", "known_error": "In our tests on over 100 crystals, our DFT code's and VASP's mean charges of an element differed by 0.01 e in the median, and by about 0.3 e at most, in perchlorates, where our DFT code's match a calculation with all the electrons."}, "notes": ["A Bader charge is not an oxidation state: in a salt it's usually smaller, and in an alloy it also counts how the atoms share the space.", "Our own script averages the atoms' charges, and gives any maximum of the density on a bond between two like atoms of a non-metal or metalloid to those atoms.", "Electrons between the atoms, as in an electride, count as an atom's unless the density has a maximum there.", "The remaining notes are on the crystal's structure and ground state.", "r²SCAN puts the magnetic metals Cr, Fe and Co too low in energy beside many of their compounds, so one that has been made can seem unstable, most of all where that element is among its competing phases.", "r²SCAN can give a metal moments that are too large, or that the real one lacks, and can choose the wrong order."], "structure": {"cell": {"a": 6.471, "c": 3.083}, "sites": [["Co", "4g", 0.1484, 0.6484, 0], ["Zn", "2a", 0, 0, 0], ["Ga", "4h", 0.3503, 0.8503, 0.5]], "relaxed_in": "r²SCAN", "starting_structure": "a calculated one from the Alexandria database"}, "values": {"mean_charges_e": {"Co": -0.33, "Zn": 0.21, "Ga": 0.22}, "mean_basin_volumes_Å3": {"Co": 12.6, "Zn": 13.2, "Ga": 13.1}}, "ground_state": {"method": "r²SCAN", "program": "our DFT code", "energy_above_hull_meV_per_atom": 93, "magnetic_order": "ferromagnetic"}, "run_times": {"this_property": ["Our DFT code, r²SCAN single point with Bader charges (10 atoms, 704 k-points, spin-polarised): 2.9 min on 4 vCPUs (Intel Xeon)."]}}